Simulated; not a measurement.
{"formula": "Rb2Ti4O9", "space_group": "C2/m", "property": "Bader charges", "method": {"name": "r²SCAN, with Bader's analysis of the density", "program": "our DFT code", "known_error": "In our tests on over 100 crystals, our DFT code's and VASP's mean charges of an element differed by 0.01 e in the median, and by about 0.3 e at most, in perchlorates, where our DFT code's match a calculation with all the electrons."}, "notes": ["Sites are numbered by element in the order of the structure's list, and are given only where an element's atoms differ by 0.05 e or more.", "A Bader charge is not an oxidation state: in a salt it's usually smaller, and in an alloy it also counts how the atoms share the space.", "Our own script averages the atoms' charges, and gives any maximum of the density on a bond between two like atoms of a non-metal or metalloid to those atoms.", "The remaining notes are on the crystal's structure and ground state.", "In a wide-gap oxide of Ti, V, Nb, Ta, Mo or W, the gap in r²SCAN is typically 0 to 15% below the measured edge of absorption, by our tests."], "values": {"mean_charges_e": {"Rb": 0.87, "Ti": 2.3, "O": -1.22}, "charges_of_unlike_sites_e": {"O1": -1.24, "O2": -1.28, "O3": -1.29, "O4": -1.28, "O5": -1.14, "O6": -1.19, "O7": -1.2, "O8": -1.18, "O9": -1.15}, "mean_basin_volumes_Å3": {"Rb": 24.6, "Ti": 7.1, "O": 14.5}}, "structure": {"cell": {"a": 19.095, "b": 3.794, "c": 12.07, "beta": 106.6}, "sites": [["Rb", "4i", 0.0205, 0, 0.331], ["Rb", "4i", 0.0839, 0, 0.0825], ["Ti", "4i", 0.2537, 0, 0.8342], ["Ti", "4i", 0.2952, 0, 0.6035], ["Ti", "4i", 0.3347, 0, 0.3756], ["Ti", "4i", 0.373, 0, 0.1394], ["O", "4i", 0.1544, 0, 0.8565], ["O", "4i", 0.1942, 0, 0.6414], ["O", "4i", 0.2305, 0, 0.4217], ["O", "4i", 0.2668, 0, 0.2001], ["O", "4i", 0.3145, 0, 0.9735], ["O", "4i", 0.3348, 0, 0.7565], ["O", "4i", 0.3727, 0, 0.5374], ["O", "4i", 0.4094, 0, 0.3172], ["O", "4i", 0.459, 0, 0.1215]], "relaxed_in": "r²SCAN", "starting_structure": "a calculated one from the Materials Cloud three-dimensional crystals database, as copied in the data set Massive Atomic Diversity"}, "ground_state": {"method": "r²SCAN", "program": "our DFT code", "energy_above_hull_meV_per_atom": 0, "magnetic_order": "none"}, "run_times": {"this_property": ["Our DFT code, r²SCAN single point with Bader charges (30 atoms, 120 k-points): 22 s on 16 vCPUs (AMD EPYC)."]}}